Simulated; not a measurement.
{"formula": "As2Se3", "space_group": "P2_1/c", "property": "point defect", "of": {"defect": "Se vacancy", "site": ["Se", "4e", 0.1291, 0.6195, 0.5972]}, "method": {"name": "HSE06 supercell at one k-point, with the atoms relaxed from where r²SCAN+rVV10 left them after a search in PBEsol, and corrected for its size, with r²SCAN+rVV10's changes of energy in a larger supercell of 120 atoms", "program": "VASP 6.6.1, with our DFT code for the band gap and the permittivities, and pydefect 0.10.1 for the correction", "known_error": "Seven anion vacancies' levels were 0.5 eV from measured ones on average; those tests had no larger supercell and no relaxation in the hybrid."}, "notes": ["Only the nearest neighbours are listed, so longer bonds may be left out. An element's sites are numbered in the order in which the structure lists them.", "The remaining notes are on the crystal's structure and ground state.", "The gap in r²SCAN+rVV10 is typically 20 to 30% too narrow, by our tests."], "caution": "Some of these results are doubtful; see the notes after them.", "values": {"host_band_gap_eV": 2.07, "stable_charges": [2, 0, -1], "further_charges_may_be_stable": true, "transition_levels": [{"charges": "+2/0", "above_valence_band_eV": 0.34, "below_conduction_band_eV": 1.74}, {"charges": "0/-1", "above_valence_band_eV": 1.86, "below_conduction_band_eV": 0.21}]}, "structure": {"cell": {"a": 4.327, "b": 10.001, "c": 12.799, "beta": 109.23}, "sites": [["As", "4e", 0.1074, 0.1756, 0.4892], ["As", "4e", 0.374, 0.1972, 0.7646], ["Se", "4e", 0.1291, 0.6195, 0.5972], ["Se", "4e", 0.3164, 0.0914, 0.3468], ["Se", "4e", 0.4409, 0.7022, 0.3782]], "relaxed_in": "r²SCAN+rVV10", "starting_structure": "a measured one from the Crystallography Open Database"}, "ground_state": {"method": "r²SCAN+rVV10", "program": "our DFT code", "energy_above_hull_meV_per_atom": 0, "magnetic_order": "none"}, "notes_on_the_results": {"notes": ["Charges from +2 to −2 were calculated, in a supercell of 60 atoms whose images lie 10.0 Å apart. There, at one mean-value k-point, away from Γ, VASP relaxed 48 defect structures with PBEsol, and then, with r²SCAN+rVV10, the best at each charge that the defect held. A relaxation stops, often at its first step in the second functional, once it is predicted to gain under 4 meV more in the first or 8 meV in the second, and that gain is counted. One that runs out of steps may have up to 50 meV left. The size correction (after Kumagai and Oba) uses a static permittivity of 7.4 to 14.9 by axis. Each of three sites of Se had its own search through the charges. The numbers here are for the site Se1, on which the defect costs least in r²SCAN+rVV10, to within 0.1 eV, in mid-gap.", "VASP then relaxed the perfect cell and five of the defect's structures in HSE06, on the same lattice but without dispersion forces. The perfect cell's atoms moved by up to 0.04 Å, which gained 0.13 eV, and the defect's structures were given the same moves beforehand. The valence-band top is the perfect cell's highest level, moved by r²SCAN's step from its k-point to the true top. The gap of 2.07 eV is HSE06's by our DFT code on r²SCAN's structure, plus the 0.07 eV by which relaxing widened it at the cell's k-point.", "A charge of −2 isn't counted, since its last carriers may belong to the host, and stay near the defect only in so small a cell. But it may be a real state of the defect.", "With r²SCAN+rVV10, VASP also relaxed the states that are stable or nearly so in a larger supercell, of 120 atoms whose images lie 15.7 Å apart, and corrected them likewise. That changed their energies by +0.03 eV at +2, +0.04 eV at +1, +0.02 eV at 0 and +0.06 eV at −1. HSE06 wasn't run in that cell, and its energies at those charges are given the same changes.", "As the Fermi level rises through the gap, the defect's charge seems to go from +2 to 0, then −1, then −2. (+2/0) lies 0.34 eV above the valence-band top and 1.74 eV below the conduction-band bottom. It takes more than one electron at once (negative U), and there the charge +1 lies 0.29 eV higher. (0/−1) lies 1.86 eV above the valence-band top and 0.21 eV below the conduction-band bottom. (−1/−2) isn't settled, and came out 2.02 eV above the valence-band top and 0.06 eV below the conduction-band bottom.", "Counting from the valence-band top, the study from r²SCAN+rVV10's energies, in HSE06's gap of 2.00 eV on r²SCAN's structure, has (+2/0) at 0.22 eV; (0/−1) at 1.69 eV.", "At a charge of +2, one As atom nearby moves 1.1 Å away from the site, and then has 3 Se at 2.36 to 2.64 Å, while one other As atom moves 0.8 Å away from the site. At a charge of 0, its 2 nearest As (at first 2.38 to 2.41 Å away) move by 0.1 to 0.7 Å inwards. At a charge of −1, with one unpaired electron and 51% of the atoms' spin on three As, one As atom nearby moves 1.1 Å towards the site, and then has 2 Se at 2.39 to 2.43 Å and 1 As at 2.66 Å. At a charge of −2, one As atom nearby moves 1.2 Å towards the site, and then has 2 Se at 2.39 to 2.44 Å and 1 As at 2.65 Å.", "The defect's own relaxation in HSE06 gained 0.03 eV at +2, 0.03 eV at +1, 0.02 eV at 0, 0.03 eV at −1 and 0.05 eV at −2.", "The following capture's numbers are only for information, and aren't settled, since one of its two states isn't counted as stable. At a charge of +2 the defect can capture an electron from the conduction-band bottom, which frees 1.44 eV. The atoms then move, by 10.4 amu^½ Å in mass-weighted distance, and give 0.64 eV to phonons, so the emission peaks at 0.80 eV. By the forces that set off that motion, the phonons' mean energy is 10 meV, and so the Huang–Rhys factor is 64. That makes the band 0.19 eV wide at half its height in the cold, and 0.43 eV at 300 K. The two states' parabolas cross 0.25 eV up, which is the classical barrier to capture without light. Any error in HSE06's gap passes into these energies. This capture is at the level (+2/+1), 0.63 eV above the valence-band top and 1.44 eV below the conduction-band bottom. That isn't among the levels above, since the state at a charge of +1 misses being stable by 0.29 eV where it comes nearest. In that state, with one unpaired electron and 68% of the atoms' spin on one As, its 2 nearest As (at first 2.38 to 2.41 Å away) move by 0.2 to 0.8 Å outwards.", "That near the conduction-band bottom, and at so high a charge, (−1/−2) may not lie in the gap at all, given the error of the correction for the cell's size.", "The levels on the other sites are only for information, and are from r²SCAN+rVV10's energies in the first supercell, counted from HSE06's valence-band top. On Se3 it costs 0.89 eV more in mid-gap, and has (+2/+1) at 0.56 eV; (+1/0) at 0.74 eV; (0/−1) at 1.37 eV; (−1/−2) at 1.84 eV. On Se2 it costs 0.35 eV more in mid-gap, and has (+2/0) at 0.30 eV. Another site is within 0.1 eV of the cheapest somewhere in the gap, and its donor, acceptor and deepest levels may differ from the reported site's by over 0.25 eV, so the real crystal may have both sites' levels.", "The study in r²SCAN has these doubts, which the hybrid hasn't tested. With the Fermi level at the conduction-band bottom, As on Se's site and a distant vacancy of As together cost 1.2 eV less, so there this vacancy may turn into such a pair."]}, "run_times": {"this_property": ["Our DFT code, r²SCAN single point (20 atoms, 20 k-points): 11 s on 4 vCPUs (AMD EPYC).", "Our DFT code, r²SCAN single point (20 atoms, 84 k-points): 28 s on 16 vCPUs (Intel Xeon).", "Our DFT code, r²SCAN single point with band energies, 4 runs (20 atoms): from 7 s (48 k-points, bands at 4 k-points) to 19 s (20 k-points, bands at 61 k-points) on 16 vCPUs, summing to 57 s.", "Our DFT code, HSE06 single point with band energies (20 atoms, 24 k-points, bands at 6 k-points): 3.5 min on 32 vCPUs (AMD EPYC).", "Our DFT code, r²SCAN DFPT Γ-point phonons, permittivity and Born charges with their ground state (20 atoms, 45 k-points, 140-point k-mesh for the density and further k-points of its own for the field's response): 4.2 min on 16 vCPUs (AMD EPYC).", "pydefect, finite-size charge corrections, 61 runs: 2 to 3 s each on 4 vCPUs, summing to 2.5 min.", "Its runs, timed or not, include those on the perfect crystal, and the semilocal search for the defect's structures."]}}